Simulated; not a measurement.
{"formula": "CsGaUO2(PO4)2", "space_group": "P-1", "property": "orbital make-up of the electronic states", "method": {"name": "r²SCAN, with Löwdin's projections of the states", "program": "our DFT code", "known_error": "In our tests on 61 crystals, our DFT code and VASP agreed within 0.05 eV on a centre and 1 point on a share nine times in ten, but another choice of orbitals often changes a share by 10 to 60% of itself, and typically moves a centre by 0.1 eV, or by 0.3 for an early metal's d and 0.7 for a metal's p."}, "notes": ["Our DFT code projects the states on free atoms' orbitals, made orthogonal by Löwdin's method, and our own script averages over energy, so counts and shares are approximate.", "A shell's centre is the mean energy of the middle 80% of its filled states, over all its element's atoms, and its marks are the means around their 10% and 90% points. Its count includes its share of the bonds, so a formally empty shell has one too.", "What a shell has below the lowest energy that is counted, as in the 2s bands of N, O and F, is left out, so its count can be short.", "Energies are from the valence-band top, and states are counted down to −12 eV, or −17 for Cs 5p and Ga 4s. A shell may have gaps between its marks, so its centre is a mean and needn't be a level. Weight in a distant band can pull a mark far out, and the centre too.", "In reality the 5f states of U are much changed by spin–orbit coupling and by correlation, which are left out, so their figures are only a rough guide.", "The shares of the highest filled and the lowest empty state are means over any states that are degenerate with them. Those within 0.3 eV can differ, since a flatter band nearby can outweigh that state.", "The rest of the states lies in shells that aren't named, such as most elements' outer s, or in no orbital, as between the atoms. Most metals' empty p shells aren't projected on, so their neighbours' counts and shares take in part of that weight.", "The empty d shell of Cs isn't projected on, so the other atoms' shares take in part of that weight.", "The d shell of U is wide enough to take in part of the neighbours' states, so its weight in the filled states can be too high.", "These states are calculated without spin–orbit coupling, which would split Cs 5p.", "The remaining notes are on the crystal's structure and ground state.", "Where empty 5f levels set the gap, that in r²SCAN can be far narrower than a hybrid functional's, and we haven't tested it against measurement.", "With spin–orbit coupling a gap in r²SCAN is usually too narrow, so it needn't be nearer the real one than the gap without."], "structure": {"cell": {"a": 7.834, "b": 8.564, "c": 9.016, "alpha": 66.18, "beta": 70.22, "gamma": 83.58}, "sites": [["Cs", "2i", 0.1642, 0.1931, 0.4884], ["Ga", "2i", 0.2544, 0.9209, 0.012], ["U", "2i", 0.2848, 0.579, 0.6653], ["P", "2i", 0.027, 0.2356, 0.0566], ["P", "2i", 0.4578, 0.8266, 0.2833], ["O", "2i", 0.055, 0.7301, 0.7803], ["O", "2i", 0.0953, 0.0497, 0.1139], ["O", "2i", 0.1195, 0.7532, 0.027], ["O", "2i", 0.1319, 0.509, 0.5942], ["O", "2i", 0.1818, 0.3615, 0.9279], ["O", "2i", 0.2981, 0.8562, 0.4217], ["O", "2i", 0.3863, 0.0398, 0.7878], ["O", "2i", 0.41, 0.824, 0.1325], ["O", "2i", 0.4443, 0.6538, 0.7253], ["O", "2i", 0.4752, 0.3507, 0.6231]], "relaxed_in": "r²SCAN", "starting_structure": "a measured one from the Crystallography Open Database"}, "values": {"filled_shells": {"Cs 5p": {"electrons_per_atom": 6.0, "centre_eV": -5.81, "lower_mark_eV": -6.0, "upper_mark_eV": -5.0}, "Ga 4s": {"electrons_per_atom": 0.5, "centre_eV": -7.7, "lower_mark_eV": -9.1, "upper_mark_eV": -3.7}, "Ga 4p": {"electrons_per_atom": 0.8, "centre_eV": -5.0, "lower_mark_eV": -7.7, "upper_mark_eV": -2.1}, "U 6d": {"electrons_per_atom": 1.7, "centre_eV": -3.27, "lower_mark_eV": -5.7, "upper_mark_eV": -1.8}, "U 5f": {"electrons_per_atom": 2.6, "centre_eV": -1.51, "lower_mark_eV": -3.7, "upper_mark_eV": -0.2}, "P 3p": {"electrons_per_atom": 1.0, "centre_eV": -5.03, "lower_mark_eV": -6.5, "upper_mark_eV": -2.6}, "O 2p": {"electrons_per_atom": 4.8, "centre_eV": -2.62, "lower_mark_eV": -6.1, "upper_mark_eV": -0.7}}, "shares_within_0.3_eV_of_the_valence_band_top_percent": {"O 2p": 69, "U 5f": 23, "the rest": 7}, "shares_within_0.3_eV_of_the_conduction_band_bottom_percent": {"U 5f": 95, "O 2p": 3, "the rest": 1}, "shares_of_the_highest_filled_state_percent": {"O 2p": 71, "U 5f": 21, "the rest": 7}, "shares_of_the_lowest_empty_state_percent": {"U 5f": 99}}, "ground_state": {"method": "r²SCAN", "program": "our DFT code", "energy_above_hull_meV_per_atom": 0, "magnetic_order": "none"}, "notes_on_the_results": {"notes": ["The highest energy at which Cs 5p holds most of the states is −5.67 eV, with no empty range between that and the next filled states."]}, "run_times": {"this_property": ["Our DFT code, r²SCAN single point with density of states (30 atoms, 4×4×4 k-mesh, 392-point k-mesh for the density of states): 1.9 min on 16 vCPUs (AMD EPYC)."]}}